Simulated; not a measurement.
{"formula": "TlYS2", "space_group": "R-3m", "property": "Bader charges", "method": {"name": "r²SCAN+rVV10, with Bader's analysis of the density", "program": "our DFT code", "known_error": "In our tests on over 100 crystals, our DFT code's and VASP's mean charges of an element differed by 0.01 e in the median, and by about 0.3 e at most, in perchlorates, where our DFT code's match a calculation with all the electrons."}, "notes": ["A Bader charge is not an oxidation state: in a salt it's usually smaller, and in an alloy it also counts how the atoms share the space.", "Our own script averages the atoms' charges, and gives any maximum of the density on a bond between two like atoms of a non-metal or metalloid to those atoms.", "The values leave out spin–orbit coupling.", "The remaining notes are on the crystal's structure and ground state.", "The gap in r²SCAN+rVV10 is typically 20 to 30% too narrow, by our tests.", "With spin–orbit coupling a gap in r²SCAN+rVV10 is usually too narrow, so it needn't be nearer the real one than the gap without."], "structure": {"cell": {"a": 3.994, "c": 22.37}, "sites": [["Tl", "3a", 0, 0, 0], ["Y", "3b", 0, 0, 0.5], ["S", "6c", 0, 0, 0.2334]], "relaxed_in": "r²SCAN+rVV10", "starting_structure": "a calculated one from the Materials Project"}, "values": {"mean_charges_e": {"Tl": 0.62, "Y": 2.02, "S": -1.32}, "mean_basin_volumes_Å3": {"Tl": 29.3, "Y": 14.5, "S": 29.6}}, "ground_state": {"method": "r²SCAN+rVV10", "program": "our DFT code", "energy_above_hull_meV_per_atom": 0, "magnetic_order": "none"}, "notes_on_the_results": {"notes": ["The remaining notes are on the crystal's structure and ground state.", "An estimate puts this formula's other structure higher. It rests on a stored DFT result in our DFT code's r²SCAN, shifted by a fit to the scale of our DFT code's r²SCAN+rVV10. Only the shift depends on a structure that a learned potential relaxed."]}, "run_times": {"this_property": ["Our DFT code, r²SCAN+rVV10 single point with Bader charges (4 atoms, 400 k-points): 7 s on 4 vCPUs (AMD EPYC)."]}}